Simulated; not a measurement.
{"material": "amorphous Ge₄₂Si₂₂Te₃₆", "family": "selector and phase-change alloys", "design": {"base": "Ge", "second": "Si", "second_percent": 22, "third": "Te", "third_percent": 36, "fourth": null, "fourth_percent": 0}, "nominal_atomic_percent": {"Ge": 42.0, "Si": 22.0, "Te": 36.0}, "method": "One cell of this glass, which learned potentials quenched from the melt and DFT then relaxed. One cell's values scatter about the glass's. The melts were cooled under a load, which was chosen to bring six trial glasses near their measured densities. So fast a quench leaves more disorder than a real glass has, and the composition may really crystallise or unmix. VASP then calculated the cells in r²SCAN+rVV10 at one k-point, without spin. A learned potential proposes how the ions follow a strain or a field, and directions in which it slides are pinned. That can leave one cell's modulus a fifth too high. The moduli are Voigt's averages, an upper bound. Neighbours are counted within 0.4 Å of the sum of their covalent radii but not across four-membered rings, and their means are over the atoms. The mean bond length averages each kind of bond's median. The formation energy is from the elements' crystals and molecules, with no correction. The electrons' responses are plain r²SCAN's. The spectrum is of independent electrons on a finer mesh, with the empty bands raised by HSE06's shift. Tauc's line is fitted where α is 100,000 to 400,000 per cm. The index is at 1550 nm, from that spectrum alone. The index leaves out the defects' absorption, below the Tauc gap or under 0.25 eV in r²SCAN. A nearly gapless cell's index can be a fifth from the others'.", "check_against_measurements": {"summary": "Against measurements on chalcogenide films and glasses, this method's mean error, and its root-mean-square error in a change, were: density 3% low and 4% (32 cases, and 1 with no value); Young's modulus 14% low and 20% (32 cases); index 7% high and 11% (18 cases); dielectric constant κ 4% high and 24% (8 cases, and 2 with no value); Tauc gap 22% low and 29% (27 cases). Over amorphous materials of all sorts, they were 1% high and 2% for 50 bond lengths, and 1% high and 13% for 53 coordination numbers. Between like materials the Tauc gap did no better than predicting no change. There were too few cases to judge dielectric constant κ. No formation energy or thermal conductivity was compared.", "properties": {"density": {"bar": "met", "least_change_taken_as_resolved": "10%"}, "Young's modulus": {"bar": "missed, with an error in a change of 20%, against a bar of 13% and 44% for predicting no change", "least_change_taken_as_resolved": "22%"}, "refractive index": {"bar": "missed, with an error in a change of 11%, against a bar of 3.5% and 22% for predicting no change", "least_change_taken_as_resolved": "13%"}, "mean bond length": {"bar": "missed, with an error in a change of 2.7% among films, against a bar of 2% and 22% for predicting no change", "least_change_taken_as_resolved": "4%"}, "mean coordination number": {"bar": "missed, with an error in a change of 13% (15% among films), against a bar of 10% and 69% for predicting no change", "least_change_taken_as_resolved": "17%"}}, "failed": {"Tauc gap, between like materials": "an error in a change of 29%, against a bar of 9% and 24% for predicting no change"}}, "atoms_in_the_cell": {"Ge": 42, "Si": 22, "Te": 36}, "density_g_per_cm3": 4.947, "youngs_modulus_gpa": 46.757, "mean_coordination": 3.28, "mean_bond_length_angstrom": 2.554, "formation_energy_ev_per_atom": 0.119, "bulk_modulus_gpa": 30.895, "shear_modulus_gpa": 18.736, "failures": [], "structure_from_the_learned_potential": {"cubic_cell_side_angstrom": 14.075, "positions_angstrom": {"Ge": [[7.613, 2.713, 3.695], [12.03, 6.986, 11.032], [12.195, 2.305, 8.071], [11.068, 1.834, 12.654], [6.068, 2.155, 7.601], [1.737, 9.872, 7.179], [5.543, 5.694, 1.976], [0.645, 2.084, 7.499], [1.595, 3.815, 0.261], [9.339, 6.349, 3.052], [3.014, 11.085, 5.205], [13.079, 12.626, 6.597], [2.189, 7.812, 1.381], [4.451, 1.533, 13.966], [1.033, 5.869, 7.469], [3.425, 9.294, 9.045], [3.641, 7.78, 13.371], [5.578, 10.981, 5.092], [9.949, 13.583, 12.724], [7.579, 6.651, 13.017], [0.964, 1.468, 13.585], [8.848, 8.361, 4.381], [13.431, 3.986, 1.487], [3.36, 4.392, 1.966], [9.73, 3.061, 7.304], [2.286, 6.27, 3.461], [11.337, 0.292, 6.892], [11.839, 5.315, 0.232], [8.461, 7.292, 6.577], [6.585, 9.156, 3.702], [13.456, 7.316, 9.037], [1.821, 2.218, 9.673], [12.168, 10.491, 12.034], [6.412, 5.888, 7.229], [3.057, 6.234, 11.474], [11.171, 9.58, 5.239], [8.605, 9.251, 10.309], [4.302, 2.632, 9.589], [8.123, 4.381, 13.934], [6.309, 9.404, 1.287], [12.378, 1.542, 10.514], [6.903, 2.251, 13.688]], "Si": [[5.746, 7.35, 0.293], [9.416, 8.138, 13.619], [0.974, 12.786, 10.892], [9.747, 2.98, 4.858], [13.356, 6.502, 12.978], [1.596, 11.673, 12.855], [0.038, 8.163, 0.37], [7.5, 13.146, 2.253], [10.322, 4.074, 12.998], [4.513, 10.889, 0.913], [0.556, 0.947, 11.247], [8.406, 9.425, 7.837], [10.666, 7.104, 1.241], [8.264, 10.105, 0.121], [7.747, 4.715, 2.246], [0.183, 9.8, 12.831], [13.099, 11.718, 10.219], [10.56, 8.738, 11.658], [10.816, 5.022, 4.424], [1.063, 13.859, 6.866], [1.106, 5.201, 12.411], [13.653, 10.899, 8.093]], "Te": [[4.757, 4.143, 11.786], [2.209, 3.621, 6.136], [12.18, 12.349, 13.818], [6.839, 7.331, 10.59], [3.903, 10.397, 12.535], [2.66, 13.691, 4.952], [12.917, 11.505, 4.303], [10.363, 5.034, 10.672], [0.909, 7.886, 5.624], [5.736, 13.067, 0.405], [3.391, 6.552, 8.741], [2.488, 10.346, 2.45], [1.858, 13.349, 0.676], [6.518, 13.454, 4.535], [11.07, 13.251, 10.056], [2.508, 12.801, 8.812], [5.832, 3.881, 5.48], [5.158, 0.28, 10.573], [12.393, 8.711, 2.132], [8.806, 0.567, 7.687], [5.944, 10.232, 7.622], [13.329, 4.655, 4.002], [1.101, 8.681, 10.682], [4.894, 7.094, 4.181], [4.164, 2.012, 2.521], [7.809, 11.218, 11.919], [8.726, 1.092, 1.312], [10.811, 6.009, 6.789], [7.661, 1.257, 11.386], [7.669, 4.045, 8.733], [9.424, 11.266, 6.452], [9.336, 11.427, 2.015], [0.197, 4.207, 10.298], [11.219, 0.997, 4.361], [11.839, 9.191, 7.972], [12.663, 1.513, 0.768]]}}, "structure_relaxed_by_dft": {"cubic_cell_side_angstrom": 14.049, "positions_angstrom": {"Ge": [[7.54, 2.695, 3.611], [12.015, 6.918, 10.984], [12.106, 2.406, 8.147], [11.031, 1.773, 12.728], [5.879, 2.099, 7.607], [1.826, 9.933, 7.157], [5.474, 5.661, 1.95], [0.578, 2.175, 7.614], [1.568, 3.846, 0.317], [9.265, 6.336, 3.072], [2.992, 11.203, 5.205], [13.091, 12.611, 6.603], [2.143, 7.729, 1.513], [4.381, 1.681, 13.701], [1.529, 6.183, 7.496], [3.712, 9.293, 8.889], [3.519, 7.658, 13.441], [5.529, 10.982, 5.015], [9.935, 13.479, 12.868], [7.545, 6.623, 12.951], [0.988, 1.467, 13.593], [8.871, 8.429, 4.333], [13.368, 3.964, 1.551], [3.301, 4.365, 2.039], [9.538, 2.885, 7.286], [2.249, 6.194, 3.608], [11.39, 0.338, 6.909], [11.796, 5.294, 0.262], [8.42, 7.408, 6.532], [6.555, 9.096, 3.756], [13.213, 6.926, 8.751], [1.79, 2.252, 9.763], [12.182, 10.391, 11.98], [6.551, 5.793, 7.038], [3.045, 6.397, 11.322], [11.347, 9.547, 5.151], [8.593, 9.243, 10.293], [4.265, 2.608, 9.651], [8.075, 4.383, 13.9], [6.336, 9.331, 1.329], [12.274, 1.543, 10.553], [6.867, 2.251, 13.576]], "Si": [[5.704, 7.324, 0.271], [9.387, 8.088, 13.57], [0.937, 12.773, 10.915], [9.662, 2.96, 4.851], [13.341, 6.443, 12.973], [1.526, 11.604, 12.864], [0.057, 8.13, 0.375], [7.493, 13.097, 2.203], [10.277, 4.015, 13.036], [4.543, 10.822, 0.999], [0.49, 0.954, 11.276], [8.316, 9.507, 7.83], [10.615, 7.087, 1.258], [8.255, 10.057, 0.115], [7.684, 4.706, 2.223], [0.243, 9.629, 12.674], [13.06, 11.688, 10.191], [10.546, 8.686, 11.613], [10.732, 5.027, 4.496], [1.048, 13.93, 6.958], [1.219, 5.274, 12.451], [13.691, 10.86, 8.089]], "Te": [[4.738, 4.069, 11.835], [2.065, 3.792, 6.211], [12.316, 12.251, 13.762], [6.868, 7.267, 10.501], [3.833, 10.269, 12.639], [2.742, 13.829, 5.122], [12.981, 11.612, 4.248], [10.296, 4.955, 10.707], [0.899, 7.996, 5.561], [5.683, 13.017, 0.423], [4.15, 6.676, 8.093], [2.436, 10.319, 2.494], [1.871, 13.304, 0.713], [6.461, 13.426, 4.486], [10.999, 13.193, 10.122], [2.513, 12.876, 8.876], [5.703, 3.835, 5.427], [5.272, 0.234, 10.535], [12.321, 8.773, 2.053], [8.807, 0.379, 7.594], [5.976, 10.648, 7.665], [13.245, 4.62, 4.077], [1.105, 8.504, 10.448], [4.863, 7.049, 4.198], [4.105, 1.943, 2.394], [7.673, 11.165, 11.893], [8.658, 1.159, 1.351], [10.649, 5.957, 6.942], [7.746, 1.277, 11.3], [7.53, 3.955, 8.745], [9.385, 11.17, 6.24], [9.373, 11.421, 1.97], [0.195, 4.254, 10.379], [11.168, 0.961, 4.334], [11.867, 9.161, 7.923], [12.645, 1.474, 0.813]]}}, "run_times": ["melt and quench on a learned NEP in LAMMPS, and an anneal on PET-MAD-S 1.6, 6 runs (100 atoms): 840 to 899 s each on 4 vCPUs (AMD EPYC, Intel Xeon).", "r²SCAN+rVV10 relaxation in VASP, 6 runs (100 atoms): 392 to 1,400 s each on 16 vCPUs (AMD EPYC, Intel Xeon).", "r²SCAN response to a field in VASP, with no result: 5,037 s on 16 vCPUs (Intel Xeon).", "r²SCAN+rVV10 elastic constants in VASP, 6 runs (100 atoms): 746 to 2,351 s each on 16 vCPUs (AMD EPYC, Intel Xeon).", "HSE06 levels in VASP, 4 runs (100 atoms): 123 to 267 s each on 16 vCPUs (AMD EPYC, Intel Xeon).", "r²SCAN optical spectrum in VASP, 4 runs (100 atoms): 310 to 666 s each on 16 vCPUs (AMD EPYC).", "r²SCAN response to a field in VASP, 3 runs (100 atoms): 1,400 to 7,358 s each on 16 vCPUs (AMD EPYC, Intel Xeon).", "r²SCAN+rVV10 force constants in VASP, 2 runs (100 atoms): 456 to 518 s each on 16 vCPUs (Intel Xeon)."]}